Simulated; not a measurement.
{"formula": "Cu5Sb", "space_group": "Cmmm", "property": "relaxed structure and formation energy", "method": {"name": "r²SCAN", "program": "dft", "known_error": "On alloys and other crystals with few anions or none in our tests, it missed measured formation enthalpies by 0.05 eV per atom and volumes by 1.5% on average. Its competing phases and elements may have used any of our builds. Put on one zero, their energies agreed within 0.13 meV per atom in nine of ten, but about one magnetic run in fifty ended in another state."}, "notes": ["A learned potential took the relaxation's first steps, and DFT finished it. No distortion of lower symmetry was looked for, except any that an order of spins or orbitals brings, so the crystal may be unstable against one.", "The values with spin–orbit coupling rest on a further run, with no atom moved. All the others leave it out.", "The hull is built from a list of measured and predicted phases of these elements, in the same method. Most of those were relaxed by a learned potential and then loosely by DFT, which in a few left the potential's cell as it was.", "In our tests the cohesive energies of 22 transition metals missed by 0.4 eV per atom on average, and a compound carries its elements' errors in proportion.", "The states at the Fermi level are averaged over about 0.1 eV.", "A label such as Cu1 counts that element's sites, in the structure's order.", "The formation energy is relative to fcc Cu and rhombohedral Sb.", "Our list of phases has no other structure of this formula, so none was compared."], "values": {"formation_energy_eV_per_atom": 0.083, "energy_above_hull_meV_per_atom": 83, "cohesive_energy_eV_per_atom": 3.59, "band_gap_eV": 0.0, "states_at_fermi_level_per_eV_per_atom": 0.29, "unenhanced_sommerfeld_coefficient_mJ_per_K2_per_mol_of_atoms": 0.69, "density_g_per_cm3": 9.11, "volume_Å3_per_atom": 13.35, "magnetic_order": "none", "formation_energy_with_spin_orbit_eV_per_atom": 0.085, "band_gap_with_spin_orbit_eV": 0.0, "states_at_fermi_level_with_spin_orbit_per_eV_per_atom": 0.29, "dimensions_of_bonding": 3, "is_polar": false, "nearest_neighbours_Å": {"Cu–Cu": 2.51, "Cu–Sb": 2.68}, "neighbours": {"Cu1": "4 Sb at 2.68 Å and 8 Cu (4 at 2.70 and 4 at 2.73 Å) [cuboctahedron]", "Cu2": "10 Cu at 2.51 to 2.73 Å and 2 Sb at 2.73 Å [cuboctahedron]", "Cu3": "10 Cu at 2.53 to 2.70 Å and 2 Sb at 2.70 Å [cuboctahedron]", "Sb": "12 Cu (4 at 2.68, 4 at 2.70 and 4 at 2.73 Å) [cuboctahedron]"}, "shortest_distances_of_other_pairs_Å": {"Sb–Sb": 3.78}, "lowest_mixture_of_other_formulas": [{"formula": "Cu", "share_of_atoms": 0.833}, {"formula": "Sb", "share_of_atoms": 0.167}], "energy_above_that_mixture_meV_per_atom": 83}, "measured": ["Measured on Cu5Sb (horsfordite): density 8.81 g/cm³."], "structure": {"cell": {"a": 3.795, "b": 11.166, "c": 3.782}, "sites": [["Cu", "2a", 0, 0, 0], ["Cu", "4i", 0, 0.3238, 0], ["Cu", "4j", 0, 0.1726, 0.5], ["Sb", "2c", 0.5, 0, 0.5]], "relaxed_in": "r²SCAN", "before_relaxation": {"source": "a calculated one from the Alexandria database", "space_group": "Cmmm", "cell": {"a": 3.837, "b": 11.379, "c": 3.8}, "sites": [["Cu", "2a", 0, 0, 0], ["Cu", "4i", 0, 0.3239, 0], ["Cu", "4j", 0, 0.1723, 0.5], ["Sb", "2c", 0.5, 0, 0.5]]}}, "notes_on_the_results": {"notes": ["No lower state came from starting with parallel spins."]}, "run_times": {"relaxation_and_ground_state": ["The learned potential PET-MAD, first guess at the structure, which DFT may not use (6 atoms): 13 s on 4 vCPUs (AMD EPYC).", "r²SCAN single point, 5 runs (6 atoms): from 10 s (120 k-points, spin-polarised) to 18 s (1,200 k-points) on 4 vCPUs (AMD EPYC), summing to 66 s.", "r²SCAN relaxation (6 atoms, 480 k-points, 7 steps): 24 s on 4 vCPUs (AMD EPYC).", "r²SCAN relaxation (6 atoms, 1,200 k-points, 6 steps): 13 s on 16 vCPUs (AMD EPYC).", "r²SCAN single point with band energies (6 atoms, 576 k-points, bands at 436 k-points): 9 s on 16 vCPUs (AMD EPYC).", "r²SCAN single point with density of states (6 atoms, 256 k-points, 2,048-point k-mesh for the density of states): 24 s on 4 vCPUs (AMD EPYC).", "r²SCAN+SOC single point with density of states (6 atoms, 256 k-points, 2,048-point k-mesh for the density of states): 23 s on 16 vCPUs (AMD EPYC).", "Together these used 20 vCPU-minutes."]}}